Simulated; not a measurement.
{"formula": "MgTe6O13", "space_group": "R-3", "property": "electronic permittivity and Born charges", "method": {"name": "HSE06 perturbation theory, with the ions held, on the structure from r²SCAN", "program": "dft", "known_error": "In our tests of HSE06 on 19 crystals without moments, the electronic permittivity was typically 2% from the measured one, and at worst 35% too low."}, "notes": ["The indices and the reflectance, at normal incidence, hold well below the gap and above the vibrations, and the polarisability is by Clausius and Mossotti's relation. A single permittivity is a mean over directions, and the single index and the reflectance follow from the mean electronic permittivity. The principal indices are listed lowest first, and the birefringence is their spread.", "Tensors have x along a and y in the plane of a and b, and a Born tensor is that of the atom at its site's listed position, with a row for each direction of the field. An element's sites are numbered in the structure's order.", "The structure's stability wasn't tested in HSE06.", "The values leave out spin–orbit coupling.", "The remaining notes are on the crystal's structure and ground state.", "The gap in r²SCAN is typically 20 to 30% too narrow, by our tests."], "structure": {"cell": {"a": 10.205, "c": 19.148}, "sites": [["Mg", "6c", 0, 0, 0.2434], ["Te", "18f", 0.0624, 0.2321, 0.9088], ["Te", "18f", 0.0832, 0.238, 0.4042], ["O", "6c", 0, 0, 0.412], ["O", "18f", 0.0021, 0.2524, 0.5528], ["O", "18f", 0.0516, 0.1921, 0.8136], ["O", "18f", 0.055, 0.183, 0.0693], ["O", "18f", 0.091, 0.8873, 0.307]], "relaxed_in": "r²SCAN", "starting_structure": "a measured one from the Crystallography Open Database"}, "values": {"electronic_permittivity": 4.5, "refractive_index": 2.12, "principal_refractive_indices": [2.036, 2.162, 2.162], "birefringence": 0.127, "reflectance_below_the_gap": 0.129, "electronic_polarisability_Å3_per_formula_unit": 37.0, "electronic_permittivity_tensor": [[4.68, 0, 0], [0, 4.68, 0], [0, 0, 4.14]], "born_charges_e": [{"site": "Mg", "mean": 2.46, "tensor": [[2.48, -0.02, 0], [0.02, 2.48, 0], [0, 0, 2.42]]}, {"site": "Te1", "mean": 4.63, "tensor": [[5.68, -0.83, 0.39], [-0.96, 4.76, -2.05], [-0.5, -0.69, 3.45]]}, {"site": "Te2", "mean": 4.4, "tensor": [[3.44, -0.02, 0.63], [0.05, 5.45, -0.9], [0.08, -0.36, 4.32]]}, {"site": "O1", "mean": -2.87, "tensor": [[-3.85, -0.9, 0], [0.9, -3.85, 0], [0, 0, -0.91]]}, {"site": "O2", "mean": -2.38, "tensor": [[-1.4, -0.43, 0.24], [-0.17, -4.17, 0.11], [0.5, 0.98, -1.56]]}, {"site": "O3", "mean": -2.03, "tensor": [[-1.48, -0.18, 0.15], [-0.26, -1.94, 0.99], [0.12, -0.09, -2.66]]}, {"site": "O4", "mean": -2.44, "tensor": [[-4.33, -0.66, -0.05], [-0.91, -1.61, 0.09], [-0.4, 0.27, -1.37]]}, {"site": "O5", "mean": -2.06, "tensor": [[-2.0, 0.92, 0.84], [0.43, -1.49, -0.18], [0.01, -0.64, -2.69]]}]}, "ground_state": {"method": "r²SCAN", "program": "dft", "energy_above_hull_meV_per_atom": 1, "magnetic_order": "none"}, "run_times": {"this_property": ["HSE06 single point (40 atoms, 9 k-points): 52 s on 16 vCPUs (Intel Xeon).", "HSE06 DFPT permittivity and Born charges with their ground state (40 atoms, 9 k-points, further k-points of its own for the field's response): 1.8 min on 32 vCPUs (Intel Xeon).", "Together these used 71 vCPU-minutes."]}}